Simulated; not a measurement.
{"formula": "ZnMnWO6", "space_group": "P4_2nm", "property": "refractive index and optical absorption", "method": {"name": "r²SCAN+U by independent particles, moved to HSE06's gap, without excitons, local fields, phonons or spin–orbit coupling", "program": "dft", "known_error": "We have no test on magnets, and in our tests on 54 other crystals with direct gaps over 1.2 eV, it missed the refractive index measured below the gap by 3% on average."}, "notes": ["In a magnet one shift for all transitions is crude, and those within an ion's own shell, which colour many such crystals, are missing. If p, d or f levels of W form a band edge, spin–orbit coupling mixes them, which can brighten a weak or forbidden transition, though not one that parity forbids, and can shrink the spread between polarisations.", "The onsets share the error of HSE06's gap. In our tests on 44 magnetic insulators of 3d metals, HSE06 missed the measured gap, mostly an edge of absorption, by 0.7 eV on average, and was usually too wide.", "The remaining notes are on the crystal's structure and ground state.", "In our tests on oxides, the gap in r²SCAN with a U missed measured ones by 0.5 eV on average, and was about as often too wide as too narrow.", "r²SCAN+U can choose the wrong magnetic order, or give one to a crystal that really has none."], "structure": {"cell": {"a": 4.592, "c": 8.86}, "sites": [["Zn", "2a", 0, 0, 0], ["Mn", "2a", 0, 0, 0.3295], ["W", "2a", 0, 0, 0.6675], ["O", "4c", 0.1846, 0.1846, 0.4955], ["O", "4c", 0.2036, 0.2036, 0.1749], ["O", "4c", 0.2096, 0.2096, 0.8156]], "relaxed_in": "r²SCAN+U (U = 1.7 eV on Mn and 3 eV on W)", "starting_structure": "a calculated one from the Alexandria database"}, "values": {"refractive_index_at_long_wavelengths": 2.53, "electronic_permittivity": 6.41, "refractive_index_at_589_nm": 2.72, "refractive_index_at_589_nm_by_polarisation": {"across c": 2.71, "along c": 2.74}, "birefringence_at_long_wavelengths": 0.05, "birefringence_at_589_nm": 0.024, "abbe_number": null, "onset_of_direct_absorption_at_1_per_μm_eV": 2.79, "onset_above_band_gap_eV": 0.28, "onset_of_direct_absorption_at_10_per_μm_eV": 3.3, "direct_absorption_at_589_nm_per_μm": 0, "efficiency_of_an_ideal_solar_cell_0.5_μm_thick_by_direct_absorption_percent": 6.9}, "ground_state": {"method": "r²SCAN+U", "program": "dft", "energy_above_hull_meV_per_atom": 59, "magnetic_order": "antiferromagnetic"}, "notes_on_the_results": {"notes": ["Every transition is moved up by 0.96 eV, which makes the least direct gap 2.52 eV, as in HSE06. That is also its band gap.", "The transition across r²SCAN+U's least direct gap is forbidden or nearly so: its Kane energy 2|p|²/m is under 0.01 eV. The first transition at that point whose mean Kane energy is 1 eV or more lies 1.48 eV higher.", "Some polarisation reaches 1 per μm at 2.78 eV, and at 3.07 eV all of them do, a spread of 0.29 eV. By axis, it is first reached at 2.78 eV across c and 3.07 eV along c.", "Up to 10 eV, the mean ε₂, smoothed by 0.1 eV, has a peak of 10 at 5.0 eV.", "The mean index rises by 0.2002 from 656 to 486 nm, for an Abbe number of 8.6, which doesn't count, since the crystal absorbs at or near those wavelengths.", "Sunlight (AM1.5G) offers 6.0 mA/cm² above the band gap of 2.52 eV, of which a film 500 nm thick on a mirror, with no reflection at its front, absorbs 3.4. With only the radiative loss of a perfect absorber with that gap, a film's efficiency would be 6.9%."]}, "run_times": {"this_property": ["HSE06 single point with band energies (36 atoms, 32 k-points, bands at 3 k-points, spin-polarised): 75 s on 32 vCPUs (AMD EPYC).", "r²SCAN+U single point with independent-particle optics (36 atoms, 128 k-points, 284 bands, k·p interpolation between the k-points, spin-polarised): 2.2 min on 16 vCPUs (AMD EPYC).", "r²SCAN+U single point with independent-particle optics (36 atoms, 128 k-points, 1 k-point for the optics, 88 empty bands, spin-polarised): 61 s on 16 vCPUs (AMD EPYC).", "Together these used 91 vCPU-minutes."]}}